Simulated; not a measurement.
{"formula": "Sr2Au2SbAs", "space_group": "P-6m2", "property": "phonon-limited electrical resistivity", "method": {"name": "An attempt at harmonic phonons and their coupling to the electrons by linear response in PBEsol, with spin–orbit coupling, and then at the Boltzmann equation, whose result our own script scales to the converged plasma energy", "program": "dft"}, "notes": ["Sb and As are ordered here on sites with like surroundings, over which a real sample may mix them at random. The resistivity is the ordered model's. Scattering by disorder is left out, and can far outweigh the phonons', so the disordered alloy's may be many times higher.", "The second relaxation and the linear response have no dispersion forces.", "The second relaxation has no spin–orbit coupling.", "It's in PBEsol since we don't run r²SCAN's linear response with spin–orbit coupling."], "caution": "Some of these results are doubtful; see the notes after them.", "structure": {"cell": {"a": 4.594, "c": 8.553}, "sites": [["Sr", "2g", 0, 0, 0.2403], ["Au", "1c", "1/3", "2/3", 0], ["Au", "1f", "2/3", "1/3", 0.5], ["Sb", "1d", "1/3", "2/3", 0.5], ["As", "1e", "2/3", "1/3", 0]], "relaxed_in": "r²SCAN+rVV10", "starting_structure": "a calculated one from the Open Quantum Materials Database"}, "values": {"resistivity_300K_microohm_cm": null}, "ground_state": {"method": "r²SCAN+rVV10", "program": "dft", "energy_above_hull_meV_per_atom": 18, "magnetic_order": "none"}, "notes_on_the_results": {"notes": ["No value is given. It is a semimetal or a poor metal, with a plasma energy of 1.0 eV in PBEsol, whose few carriers depend too much on the functional and the mesh.", "The run's numbers follow all the same. They may be far off.", "The DFT code relaxed the crystal again in PBEsol, where its volume is 1.3% smaller. Linear response gave its harmonic phonons and their coupling to the electrons, with spin–orbit coupling, on a mesh that stands for a supercell 14 Å wide. The electrons' smearing of 0.4 eV, with which the phonons were calculated, can hide a weak charge-density wave. For the sums over the Fermi surface, the phonons and their coupling were interpolated onto a much denser mesh.", "By the Boltzmann equation, phonons give a perfect crystal 92.5 μΩ cm at 300 K, as the inverse of its mean conductivity. It is 63.4 in the plane of a and b, and 1110 along c.", "Carriers, in PBEsol: a plasma energy of 0.96 eV, 0.05 states per eV per atom at the Fermi level, and a root mean square speed of 0.42 × 10⁶ m/s. The plasma energy is a root mean square over directions. It is 1.16 in the plane of a and b, and 0.281 along c.", "Scattering: λ = 0.07, and λ_tr = 0.07 with each collision counted by how much it turns the current. Half of λ_tr comes from phonons under 12.2 meV. The lifetime, by Drude's formula, is 57.7 fs.", "In μΩ cm, the resistivity is 1207 λ_tr over the square of the plasma energy in eV, times 0.97 for how fully 300 K excites the phonons, and times 1.04 for the rest: the current favours the states that scatter least, and the bands change within kT of the Fermi level. With only the temperature and the phonons' excitation changed, as in Ziman's formula, it rises by 0.350% per K at 300 K, and falls to 17.5 μΩ cm at 77 K, where that formula errs high. Half of the resistivity at 77 K comes from phonons under 11.3 meV.", "The mean free path, weighted by the current, is 25.0 nm. A square wire 8 nm wide along a, the best of three directions at right angles, would have 174 μΩ cm, if its walls scatter every electron diffusely. Wires in other directions may differ: in our two tests on cubic metals, they gave up to 7% more in NiAl, and about twice as much in ReO₃.", "By Drude's formula, the resistivity is scaled from the plasma energy on the Fermi surface's mesh to the converged one. The mean free path isn't scaled, and its change with the mesh isn't given. With an eighth of the points on the mesh for the Fermi surface, the resistivity comes out 9% lower, and changes by up to 10% along single directions, and the wire's differs by 2%. That is usually mostly the coarser mesh's own error, and no error bar. The full mesh's density of states is within 3% of the converged one. The phonons' own mesh wasn't refined. At q = (0.5, 0, 0) and q = (0.5, 0, 0.5) in the reciprocal axes of the cell that is given, where a distortion would double the primitive cell, the phonons are merely interpolated, so an instability there could be missed."], "on_the_method": {"known_error": "In our tests on 16 heavy metals it gave 0.6 to 1.3 times the measured resistivities, and typically 0.85 times. Those runs had passed the checks that this one failed."}}, "run_times": {"this_property": ["PBEsol single point, 2 runs (6 atoms): 6 s (75 k-points) and 10 s (726 k-points) on 4 vCPUs (Intel Xeon).", "PBEsol relaxation, 2 runs (6 atoms): 16 s (320 k-points, 4 steps) and 18 s (196 k-points, 5 steps) on 4 vCPUs (Intel Xeon).", "PBEsol+SOC DFPT electron–phonon coupling with its ground state, Boltzmann resistivity and Eliashberg equations (6 atoms, 144 k-points, 18-point q-mesh, 3,888-point fine k- and q-mesh): 48 min on 60 vCPUs (Intel Xeon).", "Together these used 48 vCPU-hours."]}}